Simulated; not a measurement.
{"formula": "CaLuCuSe2S", "space_group": "Cmcm", "property": "electric field gradients and quadrupole couplings", "method": {"name": "r²SCAN", "program": "dft", "known_error": "In our tests on 74 crystals, 83 quadrupole couplings of various elements lay typically 10% from the measured ones, and within 25% four times in five, though small ones can be far off."}, "notes": ["The gradients are for atoms at rest. Vzz is the tensor's principal value of largest size. A coupling is the size of eQVzz/h, for the isotope's tabulated quadrupole moment Q (Stone, IAEA, INDC(NDS)-0833, 2021).", "Spin–orbit coupling is left out, which can move the gradients at and beside Lu. In our tests it moved some heavy elements' by next to nothing, and Bi's in Bi₂Se₃ by over half.", "The remaining notes are on the crystal's structure and ground state.", "r²SCAN puts Cu's and Ag's filled d levels too high, so such a compound's gap is typically 0.6 to 1.1 eV too narrow, and can close."], "caution": "Some of these results are doubtful; see the notes after them.", "structure": {"cell": {"a": 3.917, "b": 12.984, "c": 10.095}, "sites": [["Ca", "4c", 0, 0.2581, 0.25], ["Lu", "4a", 0, 0, 0], ["Cu", "4c", 0, 0.5212, 0.25], ["Se", "8f", 0, 0.3564, 0.567], ["S", "4c", 0, 0.9208, 0.25]], "relaxed_in": "r²SCAN", "starting_structure": "a calculated one from the Open Quantum Materials Database"}, "values": {"sites": {"Ca": {"Vzz_1e21_V_per_m2": -1.18, "asymmetry": 0.92, "isotope": "43Ca", "quadrupole_coupling_size_MHz": 1.16, "highest_NQR_line_MHz": 0.227}, "Lu": {"Vzz_1e21_V_per_m2": 1.94, "asymmetry": 0.03, "isotope": "175Lu", "quadrupole_coupling_size_MHz": 164, "highest_NQR_line_MHz": 35.1}, "Cu": {"Vzz_1e21_V_per_m2": 0.3, "asymmetry": 0.5, "Vzz_axis": "along a", "isotope": "63Cu", "quadrupole_coupling_size_MHz": 1.58, "highest_NQR_line_MHz": 0.821}, "Se": {"Vzz_1e21_V_per_m2": 8.04, "asymmetry": 0.16}, "S": {"Vzz_1e21_V_per_m2": 3.85, "asymmetry": 0.78, "isotope": "33S", "quadrupole_coupling_size_MHz": 6.45, "highest_NQR_line_MHz": 3.54}}}, "ground_state": {"method": "r²SCAN", "program": "dft", "energy_above_hull_meV_per_atom": 1, "magnetic_order": "none"}, "notes_on_the_results": {"notes": ["By Löwdin's projections, Cu's d orbitals hold 9.78 electrons, and dxy + dx²−y² − (dxz + dyz)/2 − dz² is 0.00, with z along the axis of Vzz. These counts move charge from anions to cations, so they compare only between sites with like neighbours, and to about 0.03 electron. A positive imbalance makes Vzz more positive, but uneven p orbitals, which aren't counted, often outweigh it.", "Where the asymmetry is near 1, Vzz's sign and axis say little."]}, "run_times": {"this_property": ["r²SCAN single point with electric field gradients (12 atoms, 180 k-points): 34 s on 4 vCPUs (Intel Xeon).", "r²SCAN single point (12 atoms, 180 k-points): 55 s on 4 vCPUs (Intel Xeon).", "Together these used 5.9 vCPU-minutes."]}}